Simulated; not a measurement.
{"formula": "Pd8Ge", "space_group": "I4/mmm", "property": "surface energy and work function", "of": {"face": "(1 1 0)", "terminations": ["Pd2Ge, with 3 Pd at 1.92 Å beneath it as cut", "3 Pd, with 3 Pd at 1.98 Å beneath it as cut"]}, "method": {"name": "r²SCAN on a slab", "program": "dft", "known_error": "In our r²SCAN tests, work functions were 0.2 eV too low on average and up to 0.7 (37 faces of 16 crystals), and five elements' mean surface energies within 21% of measurement; compounds' are untested."}, "notes": ["The surface stress is rough: in our test on one face of a metal, it went from 0.8 to 1.9 N/m with the mesh and the thickness.", "The cut breaks 34.9 Pd–Pd (2.70 to 2.77 Å) and 17.5 Pd–Ge (2.72 to 2.74 Å) bonds per nm², for the two new faces together.", "The slab's two sides differ, so its energy and stress are their means, and any pair of numbers is in the order of the terminations.", "The slab is bare and stoichiometric. A learned potential (PET-OMat) chose its cut and starting positions, from which r²SCAN relaxed it, with its middle held. A reconstruction may have been missed, and no other thickness was tried."], "structure": {"cell": {"a": 8.233, "c": 3.933}, "sites": [["Pd", "8h", 0.3361, 0.3361, 0], ["Pd", "8i", 0.3305, 0, 0], ["Ge", "2a", 0, 0, 0]], "relaxed_in": "r²SCAN", "starting_structure": "a calculated one from the Alexandria database", "slab": {"atoms": 27, "thickness_A": 17.5, "surface_cell": {"a": 3.93, "b": 6.14, "gamma": 71.3}}}, "values": {"mean_surface_energy_J_per_m2": 1.5, "work_function_eV": [4.7, 5.1], "mean_tensile_surface_stress_averaged_over_directions_N_per_m": 2.7, "outer_atoms_move_out_from_slab_middle_A": [{"Pd": 0.12, "Ge": -0.22}, {"Pd": -0.06}]}, "ground_state": {"method": "r²SCAN", "program": "dft", "energy_above_hull_meV_per_atom": 42, "magnetic_order": "none"}, "run_times": {"this_property": ["The learned potential PET-OMat, first guess at the structure, which DFT may not use (9 atoms): 8 s on 4 vCPUs (AMD EPYC).", "The learned potential PET-OMat, screening and relaxations of candidate slabs, 3 runs (at most 112 atoms): from 61 s (1 face) to 3.9 min (13 faces) on 16 vCPUs, summing to 6.0 min.", "r²SCAN relaxation in a fixed cell, 4 runs (cell with vacuum): from 45 s (27 atoms, 50 k-points, 5 steps) to 79 s (54 atoms, 25 k-points, 6 steps) on 16 vCPUs (AMD EPYC), summing to 3.6 min.", "r²SCAN single point, 6 runs: from 34 s (9 atoms, 2,352 k-points) to 1.8 min (18 atoms, 784 k-points) on 16 vCPUs (AMD EPYC), summing to 7.0 min.", "r²SCAN single point, 2 runs (9 atoms): 62 s (1,421 k-points) and 2.0 min (1,568 k-points) on 4 vCPUs (AMD EPYC).", "Together these used 4.6 vCPU-hours.", "These runs were for 4 cuts of its faces together."]}}